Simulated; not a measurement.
{"property": "the formation energy of a kink in a step, from a kinked vicinal face", "crystal": "bcc Ta", "terrace": "(110)", "step": "the step along [001]", "kinked_faces": "(14 7 -1)", "series": ["Kinks in the step along [001] on Ta(110), by the kinks' spacing", "Kinks every 3.5 periods in the step along [001] between the (110) terraces of bcc crystals, by the crystal"], "method": "Plane-wave PAW DFT in VASP 6.6.1, in r²SCAN+rVV10, PBEsol, RPBE and LDA, with the dataset Ta_pv (made for PBE), a cutoff of 400 eV and 0.3 eV of first-order Methfessel–Paxton smearing, from which the energies are extrapolated to none. In rVV10, b is 11.95. PBEsol relaxed the atoms, keeping their symmetry, until no force passed 0.007 eV/Å, with rough real-space projectors and at least 10 k-points in the whole zone. Each method's energy is a single point on that structure, stretched to the method's own bulk lattice, on at least 45 k-points in PBEsol and as dense a mesh in the others. Each slab's energy includes a small correction for the truncation of its Ewald sum. The runs have no spin. There is no spin–orbit, zero-point or thermal term. No reconstruction was tried, though some real faces and edges have one.", "definitions": "At a kink a step moves sideways by one row of atoms. Its energy is that of a vicinal face with regularly kinked steps, less that of its terraces, from flat slabs, and less that of the same length of straight step, from a vicinal face with nearly the same terraces' width and thickness. It includes the kinks' interaction at this spacing. The distance between thermal kinks is an estimate for independent single kinks with no vibrational entropy: a × (1 + exp(ε/kT)/2), where a is the spacing of the edge's atoms and ε is the kink's energy. Each slab was cut from the bulk crystal with a centre of inversion, so that its two faces are alike, and no atom is held. Lengths are in Å, and atoms are listed from the outermost in. Neighbours are those within 3.41 Å as cut. An atom's move and the mean change in its distances to them are from the slab as cut. Its d centre is the mean energy of its filled d states, relative to the Fermi level.", "kink_energy_meV": {"r²SCAN+rVV10": 307, "PBEsol": 279, "RPBE": 262, "LDA": 271}, "changes_in_PBEsol's_kink_energy_in_numerical_checks": {"slabs about 9.5 Å thick in place of 12.5": "-26 meV (9%)", "a k-mesh about 1.25 times as coarse each way": "-1 meV (0%)"}, "trial_with_spin": "In r²SCAN+rVV10, on the relaxation's k-mesh and begun with 1 μB on each transition-metal atom, the thinner kinked slab kept up to 0.13 μB on an atom, and changed in energy by -3 meV for each kink, with its terrace and all that lies beneath.", "mean_distance_between_thermal_kinks_nm": {"25 °C": {"r²SCAN+rVV10": 26000.0, "PBEsol": 8400.0, "RPBE": 4300.0, "LDA": 6400.0}, "200 °C": {"r²SCAN+rVV10": 310.0, "PBEsol": 150.0, "RPBE": 100.0, "LDA": 130.0}, "400 °C": {"r²SCAN+rVV10": 33.0, "PBEsol": 20.0, "RPBE": 15.0, "LDA": 18.0}}, "straight_step's_energy_at_this_thickness_meV_per_period": {"r²SCAN+rVV10": 485, "PBEsol": 508, "RPBE": 410, "LDA": 541}, "in_PBEsol": {"kinked_slabs": [{"kinks'_spacing_ang": 11.5, "terraces'_mean_width_ang": 7.0, "missing_neighbours_per_kink_beyond_the_straight_step's": 1.0, "fall_in_the_kink's_energy_by_relaxation_meV": 2, "face": "(14 7 -1)", "atoms": {"Ta": 57}, "thickness_in_the_terrace's_layers": 5.4, "cell_ang": [[11.721, 0.0, 0.0], [1.379, 7.209, 0.0], [0.0, 0.0, 23.7]], "upper_face's_atoms_that_lack_neighbours": ["Ta at 1.01 2.83 17.41; 7 neighbours; moved by +0.09 +0.01 -0.30; bonds -4.8%; d centre -1.53 eV", "Ta at 4.12 2.25 17.20; 8 neighbours; moved by -0.02 +0.05 -0.30; bonds -4.0%; d centre -1.60 eV", "Ta at 7.33 1.62 17.03; 8 neighbours; moved by -0.02 +0.04 -0.26; bonds -3.5%; d centre -1.56 eV", "Ta at 10.59 1.03 16.93; 9 neighbours; moved by +0.02 +0.06 -0.15; bonds -2.1%; d centre -1.58 eV", "Ta at 2.05 0.41 16.83; 10 neighbours; moved by -0.02 +0.06 -0.04; bonds -1.3%; d centre -1.65 eV", "Ta at 6.67 7.03 16.63; 10 neighbours; moved by +0.01 +0.09 -0.03; bonds -1.3%; d centre -1.62 eV", "Ta at 9.89 6.42 16.45; 10 neighbours; moved by +0.01 +0.09 -0.01; bonds -1.0%; d centre -1.60 eV", "Ta at 1.38 5.75 16.23; 11 neighbours; moved by +0.00 +0.04 -0.01; bonds -0.6%; d centre -1.62 eV", "Ta at 4.62 5.19 16.04; 11 neighbours; moved by +0.02 +0.09 +0.00; bonds -0.2%; d centre -1.58 eV", "Ta at 7.82 4.58 15.86; 11 neighbours; moved by +0.01 +0.09 +0.03; bonds -0.2%; d centre -1.57 eV", "Ta at 11.01 3.91 15.66; 12 neighbours; moved by -0.02 +0.04 +0.05; bonds -0.3%; d centre -1.71 eV", "Ta at 2.53 3.29 15.33; 13 neighbours; moved by +0.00 +0.03 -0.08; bonds -1.1%; d centre -1.86 eV", "Ta at 5.76 2.67 15.15; 13 neighbours; moved by +0.01 +0.03 -0.05; bonds -1.0%; d centre -1.86 eV", "Ta at 8.96 2.04 14.98; 13 neighbours; moved by -0.01 +0.02 -0.01; bonds -0.8%; d centre -1.82 eV"]}], "straight_slab": {"terraces'_width_ang": 7.0, "face": "(210)", "atoms": {"Ta": 16}, "thickness_in_the_terrace's_layers": 5.3, "cell_ang": [[3.282, 0.0, 0.0], [0.0, 7.34, 0.0], [0.0, 0.0, 23.0]], "upper_face's_atoms_that_lack_neighbours": ["Ta at 0.82 1.86 16.72; 8 neighbours; moved by +0.00 +0.02 -0.29; bonds -3.6%; d centre -1.57 eV", "Ta at 2.46 7.04 16.24; 10 neighbours; moved by +0.00 +0.07 -0.03; bonds -1.4%; d centre -1.62 eV", "Ta at 0.82 4.86 15.55; 11 neighbours; moved by +0.00 +0.09 +0.01; bonds -0.3%; d centre -1.57 eV", "Ta at 2.46 2.61 14.77; 13 neighbours; moved by +0.00 +0.04 -0.03; bonds -0.9%; d centre -1.85 eV"]}}, "bulk_lattices_ang": {"r²SCAN+rVV10": {"a": 3.303}, "PBEsol": {"a": 3.282}, "RPBE": {"a": 3.339}, "LDA": {"a": 3.259}}, "run_times": ["r²SCAN+rVV10 fit of a bulk lattice, in VASP (1 atoms): 131 s on 16 vCPUs (AMD EPYC).", "PBEsol fit of a bulk lattice, in VASP (1 atoms): 31 s on 16 vCPUs (AMD EPYC).", "RPBE fit of a bulk lattice, in VASP (1 atoms): 37 s on 16 vCPUs (AMD EPYC).", "LDA fit of a bulk lattice, in VASP (1 atoms): 33 s on 16 vCPUs (AMD EPYC).", "PBEsol relaxation of a slab, in VASP, 11 runs (3 to 16 atoms): 57 to 1,126 s each on 16 vCPUs (AMD EPYC, Intel Xeon).", "r²SCAN+rVV10 single point of a slab, in VASP, 10 runs (3 to 16 atoms): 293 to 3,270 s each on 16 vCPUs (AMD EPYC, Intel Xeon).", "PBEsol relaxation of a slab, in VASP, 2 runs (43 to 57 atoms): 662 to 1,854 s each on 32 vCPUs (AMD EPYC).", "r²SCAN+rVV10 single point of a slab, in VASP, 3 runs (43 to 57 atoms): 421 to 7,893 s each on 32 vCPUs (AMD EPYC).", "PBEsol single point of a slab, in VASP, 12 runs (3 to 16 atoms): 73 to 1,228 s each on 16 vCPUs (AMD EPYC, Intel Xeon).", "PBEsol single point of a slab, in VASP, 3 runs (43 to 57 atoms): 1,681 to 2,652 s each on 32 vCPUs (AMD EPYC).", "RPBE single point of a slab, in VASP, 10 runs (3 to 16 atoms): 98 to 1,059 s each on 16 vCPUs (AMD EPYC, Intel Xeon).", "RPBE single point of a slab, in VASP (57 atoms): 2,668 s on 32 vCPUs (Intel Xeon).", "LDA single point of a slab, in VASP, 10 runs (3 to 16 atoms): 97 to 826 s each on 16 vCPUs (AMD EPYC, Intel Xeon).", "LDA single point of a slab, in VASP (57 atoms): 2,592 s on 32 vCPUs (AMD EPYC)."]}